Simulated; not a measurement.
{"formula": "Ca5InGa4", "space_group": "P4/mmm", "property": "plasma frequency and Fermi velocity", "method": {"name": "r²SCAN", "program": "The DFT code and BoltzTraP2 26.3.1", "known_error": "In our tests on 28 metals, its plasma frequencies missed the measured ones by 13% in the median and were mostly too high, most of all in the magnets Fe and FeSn, at 1.7 and 2.6 times the measured."}, "notes": ["BoltzTraP2 interpolated the bands from 1368 irreducible k-points. The sums over the Fermi surface are at 300 K, without spin–orbit coupling. The plasma frequency is Drude's, unscreened. All electrons are taken to have one mean free path λ, which isn't calculated. Correlations that make electrons heavier are left out."], "structure": {"cell": {"a": 3.676, "c": 18.559}, "sites": [["Ca", "1a", 0, 0, 0], ["Ca", "2g", 0, 0, 0.1954], ["Ca", "2g", 0, 0, 0.3893], ["In", "1d", 0.5, 0.5, 0.5], ["Ga", "2h", 0.5, 0.5, 0.0986], ["Ga", "2h", 0.5, 0.5, 0.2919]], "relaxed_in": "r²SCAN", "starting_structure": "a calculated one from the Alexandria database"}, "values": {"plasma_frequency_eV": 6.07, "rms_fermi_velocity_1e5_m_per_s": 9.09, "resistivity_times_mean_free_path_1e-16_ohm_m2": 12.5, "lowest_plasma_frequency_eV": 5.85, "highest_plasma_frequency_eV": 6.18, "resistivity_times_mean_free_path_along_best_axis_1e-16_ohm_m2": 12.0, "resistivity_times_mean_free_path_along_worst_axis_1e-16_ohm_m2": 13.6}, "ground_state": {"method": "r²SCAN", "program": "dft", "energy_above_hull_meV_per_atom": 48, "magnetic_order": "none"}, "notes_on_the_results": {"notes": ["The plasma frequency is 6.18 eV in the ab plane and 5.85 along c, with a root mean square of 6.07. On their own k-mesh, these sums have 0.43 states per eV and atom at the Fermi level.", "The resistivity times λ is 12.0 × 10⁻¹⁶ Ω m² in the ab plane and 13.6 along c, with a harmonic mean of 12.5."]}, "run_times": {"this_property": ["r²SCAN single point with band energies (10 atoms, 256 k-points, bands at 45 k-points): 26 s on 4 vCPUs (AMD EPYC).", "r²SCAN single point with band energies, 8 runs (10 atoms, 256 k-points): from 14 s (bands at 240 k-points) to 37 s (bands at 1,368 k-points) on 16 vCPUs (AMD EPYC), summing to 2.6 min.", "BoltzTraP2, band interpolation and Boltzmann transport, 5 runs (10 atoms, 10 bands): from 16 s (45 irreducible k-points) to 44 s (1,368 irreducible k-points) on 4 vCPUs (AMD EPYC), summing to 2.1 min.", "Together these used 53 vCPU-minutes."]}}